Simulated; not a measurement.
{"material": "amorphous SiO₂/largely crystalline HfO₂ with an oxide layer of 75% Na and 25% Mo", "family": "dipole layers between amorphous silica and largely crystalline hafnia", "design": {"dopant": "Na", "codopant": "Mo", "share": 25}, "added_cations_1e14_per_cm2": {"Mo": 1.81, "Na": 5.44}, "method": "Learned potentials made this structure. NEP89 quenched the two films, and PET-MAD relaxed them, and then, with every mass set to 25 u, melted the middle of the stack at 5000 K, held it at 3200 K for 4.5 ps, cooled it to 1400 K in 9 ps and then to 100 K, and relaxed it. r²SCAN at 500 eV (PAW, Γ point, dipole correction) then relaxed it for up to 12 steps, towards 0.12 eV/Å. Atoms tagged 0 stayed where the potentials put them, and those tagged 2 moved as one body. The undoped stacks' and crystalline oxides' values were calculated beforehand in the DFT code, with the same PAW files. A threshold shift is the vacuum step of a blank, which is the same stack with a layer of HfO₂, less this stack's.", "check_against_measurements": "This method missed its check: for six elements, differences between mean shifts were 0.32 V off, where 0.25 was allowed and predicting no change gives 0.44. That supports a large change's direction, and not its size. The other quantities are unchecked. No measured shift was compared for Mo. No measured shift was compared for Na.", "limits": "There is no silicon channel, gate metal or fixed charge, and the layer was put at the interface by hand. The potentials have no explicit long-range electrostatics. PET-MAD's energies favour large dipoles more than r²SCAN's do, so it probably exaggerates differences between layers. The slab's free faces can set its gap. The melt's height is fixed by an assumed volume for each oxide, which the added thickness mostly repeats.", "note": "This is one small glass. Its step scatters from glass to glass by 0.6 to 1.2 V, depending on the layer, so only the mean of many is a prediction. A state's shares are as the DFT code divides it among the atoms, and another division would give other shares.", "zero_of_the_shifts": "The blank only adds HfO₂ to HfO₂, which should shift nothing, yet its vacuum step lies 0.26 ± 0.05 V from that of the stack with no layer, for an unknown cause. So the zero of these shifts is unsure by about that much, and those from the blank were mostly more negative than the measured ones.", "threshold_shift_of_all_cells_V": {"mean": -1.388, "standard_error": 0.07, "cells": 127, "mean_from_the_stack_with_no_layer": -1.122}, "r2SCAN": {"vacuum_step_hafnia_less_silica_eV": -0.594, "slab_gap_eV": 2.54, "highest_filled_state_shares": {"Si": 0.0, "O": 0.94, "Hf": 0.05, "Na": 0.0, "Mo": 0.0}, "lowest_empty_state_shares": {"Si": 0.01, "O": 0.37, "Hf": 0.02, "Na": 0.01, "Mo": 0.59}, "threshold_shift_V": -0.779, "largest_force_left_eV_per_angstrom": 0.081, "dopants": {"Mo": {"effective_coordination_number": 4.61, "oxygen_bond_angstrom": 1.834, "share_of_its_oxygens_on_Si": 0.2, "share_of_its_oxygens_on_Hf": 0.7}, "Na": {"effective_coordination_number": 4.23, "oxygen_bond_angstrom": 2.369, "share_of_its_oxygens_on_Si": 0.38, "share_of_its_oxygens_on_Hf": 0.71}}, "Si_O_Si_bridges": 44, "oxygens_on_one_Si": 8, "O_O_bonds": 0}, "structure_from_the_learned_potentials": {"cell_angstrom": [10.5, 10.5, 29.0], "elements": "Si Si Si O Si O Si O O O O Si Si Si Si O O Si O Si Si O O Si O Si O O Si O O Si O Si O Si Si O Si Si Si O O O O O O O O Si O O O O Si O O O O O O O O O O O O O O O O O O Hf Hf O O O O O O O O O Hf O O O O O O O O Hf O O O Hf O Hf O O Hf O Hf Hf Hf O O O Hf O O Hf Hf O O Hf O O Hf Hf O O O Hf Hf O O Hf Hf O Hf O O O O Hf Hf O O Hf O O O O O Na Na Mo O Na Na O O O Mo Na O O Na", "tags": "10111100011101110101110110100110100001000111000001010100100100000101011121111211211122212221211122121122112222222211222211212111121121211212122111111111111111111", "positions_angstrom": [[3.381, 6.214, 13.423], [4.583, 10.281, 6.307], [5.602, 6.008, 11.336], [0.834, 2.665, 13.425], [5.779, 0.248, 15.175], [8.447, 3.807, 10.252], [7.96, 3.932, 8.693], [3.571, 0.845, 5.549], [2.392, 4.998, 7.811], [9.116, 10.168, 12.277], [5.794, 6.835, 9.901], [8.227, 6.181, 13.195], [2.43, 1.911, 6.066], [6.013, 1.003, 12.276], [4.512, 3.118, 10.605], [3.127, 0.675, 10.045], [4.439, 0.126, 7.91], [2.091, 4.908, 11.085], [9.932, 1.533, 7.565], [9.46, 4.84, 11.003], [8.13, 0.53, 11.361], [4.422, 6.685, 12.206], [4.771, 2.489, 9.088], [9.892, 8.743, 12.329], [5.366, 4.464, 10.872], [3.667, 1.329, 8.712], [2.833, 5.998, 10.068], [2.744, 3.464, 5.638], [8.448, 7.494, 6.864], [5.52, 0.14, 13.54], [6.579, 10.411, 11.117], [3.612, 7.319, 6.594], [2.145, 5.524, 12.558], [7.721, 10.218, 6.126], [0.664, 5.128, 5.945], [2.115, 6.365, 8.643], [6.062, 6.389, 8.333], [7.506, 1.719, 12.314], [2.249, 4.91, 6.186], [8.604, 1.15, 8.419], [9.87, 1.815, 5.962], [2.941, 3.513, 10.896], [10.23, 8.454, 10.736], [8.949, 6.248, 10.318], [9.361, 3.34, 5.624], [0.924, 1.578, 5.497], [7.606, 2.42, 8.234], [9.434, 7.773, 8.142], [8.337, 8.736, 5.823], [9.892, 7.342, 9.611], [4.711, 6.505, 7.472], [4.903, 2.051, 11.784], [7.852, 10.403, 7.738], [7.252, 0.885, 15.318], [9.651, 4.77, 6.368], [9.295, 4.494, 7.94], [0.658, 6.514, 9.179], [6.132, 10.405, 5.78], [3.072, 6.178, 5.538], [9.207, 5.017, 12.585], [4.128, 8.732, 6.008], [7.008, 7.414, 7.558], [8.808, 6.131, 6.033], [6.715, 4.896, 8.322], [2.352, 7.602, 7.604], [5.799, 9.369, 16.024], [8.712, 0.802, 5.382], [0.655, 8.906, 13.298], [2.51, 1.845, 7.693], [8.901, 0.854, 9.979], [6.875, 6.072, 12.313], [0.535, 4.47, 10.784], [8.673, 1.658, 23.544], [5.479, 8.68, 17.982], [8.351, 0.064, 19.404], [7.479, 4.789, 19.38], [1.166, 10.042, 18.175], [8.643, 3.408, 21.59], [7.542, 2.101, 18.866], [3.94, 5.251, 14.52], [0.988, 8.644, 23.618], [1.842, 8.001, 19.358], [4.213, 3.181, 17.687], [4.7, 4.94, 19.901], [4.797, 5.146, 22.074], [8.676, 8.65, 23.554], [8.64, 10.397, 21.598], [9.931, 5.22, 20.022], [5.917, 3.399, 21.778], [3.427, 1.65, 23.556], [8.646, 6.908, 21.589], [2.389, 1.606, 18.98], [0.673, 6.902, 21.789], [3.17, 3.361, 19.531], [7.03, 3.712, 16.878], [8.899, 3.336, 15.079], [3.428, 8.641, 23.544], [7.387, 6.899, 23.171], [9.855, 1.632, 20.006], [10.053, 5.154, 22.076], [4.735, 1.387, 15.66], [4.899, 2.152, 19.937], [7.381, 3.403, 23.17], [3.394, 6.879, 21.596], [8.431, 6.691, 19.39], [0.386, 8.284, 17.9], [10.053, 8.649, 22.087], [3.387, 10.403, 21.6], [3.388, 3.39, 21.591], [3.426, 5.137, 23.55], [10.053, 1.651, 22.083], [0.986, 1.652, 23.613], [0.983, 5.152, 23.608], [7.384, 10.401, 23.178], [2.728, 9.95, 19.456], [9.516, 6.56, 17.642], [0.665, 3.401, 21.792], [2.138, 10.397, 23.188], [6.237, 8.647, 23.602], [0.666, 10.399, 21.804], [9.098, 3.472, 19.519], [8.942, 5.018, 16.281], [6.232, 5.15, 23.6], [6.598, 9.932, 19.098], [8.673, 5.158, 23.541], [3.285, 1.452, 16.976], [6.04, 3.483, 18.758], [6.975, 7.394, 18.342], [4.284, 7.043, 17.766], [2.136, 6.893, 23.181], [3.376, 6.621, 19.396], [9.634, 3.425, 17.602], [4.796, 1.651, 22.08], [10.393, 8.83, 15.864], [6.234, 1.656, 23.603], [2.244, 5.016, 18.943], [4.352, 8.596, 19.927], [4.804, 8.645, 22.078], [8.288, 1.968, 16.594], [5.912, 10.4, 21.794], [9.465, 8.611, 19.59], [2.137, 3.397, 23.179], [5.919, 6.896, 21.78], [1.855, 7.6, 16.538], [10.149, 1.396, 15.673], [0.322, 4.796, 15.525], [1.878, 2.612, 16.128], [0.397, 1.491, 17.917], [2.598, 5.333, 16.41], [0.354, 2.938, 15.047], [8.06, 6.037, 14.786], [4.616, 9.366, 10.191], [1.755, 1.525, 11.554], [2.77, 7.606, 14.066], [3.909, 10.22, 17.899], [8.885, 0.232, 17.549], [1.55, 8.658, 15.059], [5.357, 3.817, 15.312], [2.344, 10.151, 15.424], [8.865, 7.655, 12.924], [8.224, 9.214, 15.762]]}, "structure_after_r2SCAN": {"cell_angstrom": [10.5, 10.5, 29.0], "elements": "Si Si Si O Si O Si O O O O Si Si Si Si O O Si O Si Si O O Si O Si O O Si O O Si O Si O Si Si O Si Si Si O O O O O O O O Si O O O O Si O O O O O O O O O O O O O O O O O O Hf Hf O O O O O O O O O Hf O O O O O O O O Hf O O O Hf O Hf O O Hf O Hf Hf Hf O O O Hf O O Hf Hf O O Hf O O Hf Hf O O O Hf Hf O O Hf Hf O Hf O O O O Hf Hf O O Hf O O O O O Na Na Mo O Na Na O O O Mo Na O O Na", "tags": "10111100011101110101110110100110100001000111000001010100100100000101011121111211211122212221211122121122112222222211222211212111121121211212122111111111111111111", "positions_angstrom": [[3.376, 6.276, 13.323], [4.583, 10.281, 6.307], [5.617, 6.035, 11.296], [0.885, 2.742, 13.192], [5.789, 0.124, 14.932], [8.441, 3.805, 10.246], [7.96, 3.932, 8.693], [3.571, 0.845, 5.549], [2.392, 4.998, 7.811], [9.008, 10.136, 12.248], [5.795, 6.867, 9.873], [8.246, 6.213, 13.13], [2.43, 1.911, 6.066], [5.965, 0.986, 12.137], [4.503, 3.157, 10.581], [3.145, 0.648, 10.035], [4.439, 0.126, 7.91], [2.073, 4.914, 11.055], [9.932, 1.533, 7.565], [9.463, 4.84, 10.974], [8.098, 0.535, 11.302], [4.425, 6.72, 12.12], [4.771, 2.489, 9.088], [9.906, 8.79, 12.266], [5.384, 4.485, 10.853], [3.667, 1.329, 8.712], [2.846, 5.998, 10.046], [2.744, 3.464, 5.638], [8.448, 7.494, 6.864], [5.448, 0.023, 13.314], [6.555, 10.452, 10.942], [3.612, 7.319, 6.594], [2.114, 5.588, 12.501], [7.721, 10.218, 6.126], [0.664, 5.128, 5.945], [2.115, 6.365, 8.643], [6.062, 6.389, 8.333], [7.447, 1.712, 12.24], [2.249, 4.91, 6.186], [8.604, 1.15, 8.419], [9.87, 1.815, 5.962], [2.938, 3.535, 10.87], [10.21, 8.501, 10.676], [8.951, 6.25, 10.293], [9.361, 3.34, 5.624], [0.924, 1.578, 5.497], [7.606, 2.42, 8.234], [9.434, 7.773, 8.142], [8.337, 8.736, 5.823], [9.892, 7.348, 9.6], [4.711, 6.505, 7.472], [4.864, 2.081, 11.755], [7.852, 10.403, 7.738], [7.29, 0.695, 15.015], [9.651, 4.77, 6.368], [9.295, 4.494, 7.94], [0.664, 6.528, 9.179], [6.132, 10.405, 5.78], [3.072, 6.178, 5.538], [9.2, 5.023, 12.547], [4.128, 8.732, 6.008], [7.008, 7.414, 7.558], [8.808, 6.131, 6.033], [6.715, 4.896, 8.322], [2.352, 7.602, 7.604], [5.775, 9.233, 15.741], [8.712, 0.802, 5.382], [0.731, 9.047, 13.116], [2.51, 1.845, 7.693], [8.936, 0.868, 9.967], [6.906, 6.166, 12.231], [0.529, 4.481, 10.731], [8.689, 1.543, 23.225], [5.481, 8.551, 17.694], [8.362, -0.028, 19.088], [7.502, 4.691, 19.023], [1.128, 9.965, 17.982], [8.658, 3.294, 21.27], [7.554, 1.982, 18.566], [3.925, 5.299, 14.407], [1.004, 8.529, 23.298], [1.86, 7.891, 19.055], [4.236, 3.103, 17.391], [4.717, 4.826, 19.595], [4.813, 5.032, 21.755], [8.692, 8.536, 23.234], [8.656, 10.283, 21.278], [9.936, 5.099, 19.707], [5.933, 3.285, 21.458], [3.443, 1.536, 23.237], [8.661, 6.794, 21.269], [2.421, 1.503, 18.664], [0.688, 6.788, 21.469], [3.181, 3.263, 19.212], [7.042, 3.599, 16.581], [8.884, 3.289, 14.82], [3.444, 8.527, 23.225], [7.402, 6.785, 22.851], [9.881, 1.525, 19.688], [10.068, 5.04, 21.756], [4.815, 1.31, 15.445], [4.91, 2.029, 19.623], [7.397, 3.289, 22.851], [3.409, 6.765, 21.277], [8.439, 6.589, 19.098], [0.369, 8.214, 17.652], [10.069, 8.535, 21.768], [3.403, 10.288, 21.28], [3.404, 3.276, 21.271], [3.442, 5.023, 23.231], [10.069, 1.537, 21.763], [1.002, 1.538, 23.293], [0.999, 5.038, 23.289], [7.4, 10.287, 22.859], [2.742, 9.844, 19.174], [9.544, 6.469, 17.382], [0.681, 3.287, 21.472], [2.153, 10.283, 22.868], [6.253, 8.533, 23.282], [0.682, 10.285, 21.485], [9.109, 3.351, 19.21], [8.854, 4.901, 16.096], [6.248, 5.036, 23.28], [6.618, 9.828, 18.758], [8.689, 5.044, 23.222], [3.29, 1.325, 16.68], [6.044, 3.363, 18.463], [7.001, 7.283, 18.01], [4.291, 6.91, 17.465], [2.152, 6.779, 22.862], [3.386, 6.509, 19.097], [9.66, 3.289, 17.303], [4.812, 1.537, 21.761], [10.413, 8.786, 15.624], [6.25, 1.542, 23.284], [2.253, 4.916, 18.632], [4.381, 8.475, 19.613], [4.82, 8.531, 21.758], [8.309, 1.833, 16.259], [5.928, 10.286, 21.474], [9.469, 8.504, 19.314], [2.153, 3.283, 22.86], [5.934, 6.782, 21.46], [1.911, 7.624, 16.302], [10.15, 1.356, 15.334], [0.265, 4.759, 15.288], [1.893, 2.575, 15.892], [0.416, 1.396, 17.598], [2.542, 5.263, 16.222], [0.383, 2.941, 14.82], [7.987, 6.061, 14.699], [4.581, 9.304, 10.161], [1.927, 1.407, 11.687], [2.819, 7.719, 13.879], [3.893, 10.089, 17.601], [8.931, 0.113, 17.239], [1.595, 8.726, 14.885], [5.273, 3.773, 15.144], [2.356, 10.258, 15.276], [8.974, 7.652, 12.919], [8.186, 8.954, 15.487]]}, "run_times": ["melt and quench of 2 cells with the learned potential PET-MAD, 64 runs (161 atoms): 1,928 to 7,036 s each on 4 vCPUs (AMD EPYC, Intel Xeon).", "r²SCAN relaxation, 127 runs (161 atoms): 103 to 718 s each on 16 vCPUs (AMD EPYC, Intel Xeon).", "HSE06 single point, 4 runs (161 atoms): 745 to 790 s each on 16 vCPUs (AMD EPYC, Intel Xeon)."]}